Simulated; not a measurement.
{"formula": "V4Fe5Al", "space_group": "P4/mmm", "property": "relaxed structure and formation energy", "method": {"name": "r²SCAN", "program": "dft", "known_error": "On magnetic metals in our tests, it missed measured formation enthalpies by 0.08 eV per atom and volumes by 2% on average. Its competing phases and elements may have used any of our builds. Put on one zero, their energies agreed within 0.13 meV per atom in nine of ten, but about one magnetic run in fifty ended in another state."}, "notes": ["A learned potential took the relaxation's first steps, and DFT finished it. No distortion of lower symmetry was looked for, except any that an order of spins or orbitals brings, so the crystal may be unstable against one.", "The hull is built from a list of measured and predicted phases of these elements, in the same method. Most of those were relaxed by a learned potential and then loosely by DFT, which in a few left the potential's cell as it was.", "In our tests the cohesive energies of 22 transition metals missed by 0.4 eV per atom on average, and a compound carries its elements' errors in proportion.", "The states at the Fermi level are averaged over about 0.1 eV.", "A label such as V1 counts that element's sites, in the structure's order.", "The formation energy is relative to bcc V, ferromagnetic bcc Fe and fcc Al.", "Our list of phases has no other structure of this formula, so none was compared.", "r²SCAN puts the magnetic metals Cr, Fe and Co too low in energy beside many of their compounds, so one that has been made can seem unstable, most of all where that element is among its competing phases. In our tests, the formation energies of CoSb, Co₂P, Zr₂Co, HfCo₂, FeGe, FeSi and Cr₃Si lay about 0.1 to 0.2 eV per atom above measured ones, but those of Pt's alloys with Cr or Fe (CrPt₃, FePt, FePt₃ and Fe₃Pt) lay about as far below.", "r²SCAN can give a metal moments that are too large, or that the real one lacks, and can choose the wrong order."], "values": {"formation_energy_eV_per_atom": -0.107, "energy_above_hull_meV_per_atom": 77, "cohesive_energy_eV_per_atom": 4.67, "band_gap_eV": 0.0, "states_at_fermi_level_per_eV_per_atom": 0.63, "unenhanced_sommerfeld_coefficient_mJ_per_K2_per_mol_of_atoms": 1.49, "density_g_per_cm3": 6.89, "volume_Å3_per_atom": 12.28, "magnetic_order": "antiferromagnetic", "kind_of_order_is_decided_in_this_method": true, "net_moment_μB_per_formula_unit": 0.0, "dimensions_of_bonding": 3, "is_polar": false, "nearest_neighbours_Å": {"V–Fe": 2.44, "Fe–Al": 2.55}, "neighbours": {"V1": "8 Fe (4 at 2.52 and 4 at 2.54 Å) and 6 V (4 at 2.91, 1 at 2.95 and 1 at 2.96 Å)", "V2": "8 Fe (4 at 2.44 and 4 at 2.54 Å), 1 Al at 2.81 Å and 5 V (4 at 2.91 and 1 at 2.95 Å)", "Fe1": "8 V at 2.54 Å and 6 Fe (4 at 2.91 and 2 at 2.94 Å)", "Fe2": "8 V (4 at 2.52 and 4 at 2.54 Å) and 6 Fe (1 at 2.81, 4 at 2.91 and 1 at 2.94 Å)", "Fe3": "4 V at 2.44 Å, 4 Al at 2.55 Å and 6 Fe (1 at 2.81, 4 at 2.91 and 1 at 3.00 Å)", "Al": "8 Fe at 2.55 Å, 2 V at 2.81 Å and 4 Al at 2.91 Å"}, "lowest_mixture_of_other_formulas": [{"formula": "VFe2", "space_group": "I4/mmm", "share_of_atoms": 0.6, "formation_energy_eV_per_atom": -0.127, "structure_is_by_analogy": true}, {"formula": "V3Al", "space_group": "Fm-3m", "share_of_atoms": 0.2, "formation_energy_eV_per_atom": -0.278, "structure_is_from": "our own calculations"}, {"formula": "Fe2VAl", "space_group": "Fm-3m", "share_of_atoms": 0.2, "formation_energy_eV_per_atom": -0.264, "structure_is_from": "the Materials Project"}], "energy_above_that_mixture_meV_per_atom": 77}, "structure": {"cell": {"a": 2.911, "c": 14.496}, "sites": [["V", "2g", 0, 0, 0.1021], ["V", "2g", 0, 0, 0.3059], ["Fe", "1c", 0.5, 0.5, 0], ["Fe", "2h", 0.5, 0.5, 0.2029], ["Fe", "2h", 0.5, 0.5, 0.3966], ["Al", "1b", 0, 0, 0.5]], "relaxed_in": "r²SCAN", "before_relaxation": {"source": "a calculated one from the Alexandria database", "space_group": "P4/mmm", "cell": {"a": 2.858, "c": 14.456}, "sites": [["V", "2g", 0, 0, 0.1008], ["V", "2g", 0, 0, 0.3027], ["Fe", "1c", 0.5, 0.5, 0], ["Fe", "2h", 0.5, 0.5, 0.202], ["Fe", "2h", 0.5, 0.5, 0.3965], ["Al", "1b", 0, 0, 0.5]]}}, "run_times": {"relaxation_and_ground_state": ["The learned potential PET-OMat, first guess at the structure, which DFT may not use (10 atoms): 8 s on 4 vCPUs (Intel Xeon).", "r²SCAN single point, 3 runs (10 atoms, spin-polarised): from 42 s (72 k-points) to 2.0 min (392 k-points, light settings) on 4 vCPUs (AMD EPYC), summing to 4.1 min.", "r²SCAN relaxation, 5 runs (spin-polarised): from 17 s (10 atoms, 324 k-points, 7 steps) to 30 s (10 atoms, 288 k-points, 14 steps) on 16 vCPUs (AMD EPYC), summing to 1.9 min.", "r²SCAN single point, 42 runs (10 atoms, light settings): from 11 s (392 k-points) to 99 s (392 k-points, spin-polarised) on 4 vCPUs (AMD EPYC), summing to 29 min.", "r²SCAN single point, 27 runs (spin-polarised): from 11 s (20 atoms, 196 k-points, light settings) to 1.7 min (20 atoms, 200 k-points, light settings) on 16 vCPUs (AMD EPYC), summing to 16 min.", "r²SCAN single point with band energies (20 atoms, 392 k-points, bands at 126 k-points, spin-polarised): 51 s on 16 vCPUs (AMD EPYC).", "Together these used 7.3 vCPU-hours."]}}